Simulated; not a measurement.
{"formula": "K2AcBiTe4", "space_group": "P2/m", "property": "band gap", "method": {"name": "HSE06, without phonons or spin–orbit coupling, but for the values that name the coupling", "program": "dft", "known_error": "In our tests on 56 compounds of Tl, Pb or Bi, HSE06 without spin–orbit coupling missed the measured gap by 0.5 eV on average, and was usually too wide."}, "notes": ["The change that spin–orbit coupling makes to the gap is from HSE06 made self-consistent with it.", "In our tests on 16 gaps under 4 eV, HSE06 with the coupling was 0.2 eV narrower than measured on average, and it can be 1 eV narrower in an ionic crystal.", "Coordinates of k are in the reciprocal axes of the conventional cell."], "structure": {"cell": {"a": 8.109, "b": 4.684, "c": 8.584, "beta": 108.4}, "sites": [["K", "1a", 0, 0, 0], ["K", "1e", 0.5, 0.5, 0], ["Bi", "1f", 0, 0.5, 0.5], ["Ac", "1g", 0.5, 0, 0.5], ["Te", "2m", 0.2271, 0, 0.7181], ["Te", "2n", 0.2461, 0.5, 0.2747]], "relaxed_in": "r²SCAN+rVV10", "starting_structure": "a calculated one from the Alexandria database"}, "values": {"band_gap_eV": 2.04, "gap_type": "indirect", "valence_top_at": "Γ", "conduction_bottom_at": "zone-boundary point k = (0.5, 0, 0)", "least_direct_gap_eV": 2.17, "least_direct_gap_at": "zone-boundary point k = (0, 0, 0.5)", "band_gap_with_spin_orbit_eV": 1.31, "least_direct_gap_with_spin_orbit_eV": 1.47}, "ground_state": {"method": "r²SCAN+rVV10", "program": "dft", "energy_above_hull_meV_per_atom": 19, "band_gap_eV": 1.71, "band_gap_with_spin_orbit_eV": 1.05, "magnetic_order": "none"}, "run_times": {"this_property": ["HSE06 single point with band energies (8 atoms, 45 k-points, bands at 9 k-points): 22 s on 32 vCPUs (Intel Xeon).", "HSE06 single point with band energies (8 atoms, 12 k-points, bands at 2 k-points): 13 s on 16 vCPUs (Intel Xeon).", "HSE06+SOC single point with band energies (8 atoms, 12 k-points, bands at 2 k-points): 3.8 min on 32 vCPUs (Intel Xeon).", "Together these used 2.3 vCPU-hours."]}}